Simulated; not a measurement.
{"formula": "LaCuGa", "space_group": "Pnma", "property": "optical response and colour of a metal", "method": {"name": "r²SCAN", "program": "dft", "known_error": "In our tests on 21 metals, its reflectance near 633 nm missed the measured one by 4 percentage points in the median, but by 19 to 28 in copper, TiN and AuAl₂, and in an earlier test by 38 in VN."}, "notes": ["The spectrum is that of independent particles, without local fields or spin–orbit coupling. The free electrons' damping isn't calculated, but taken as 0.1 eV. The transitions between bands are smeared by 0.1 eV, and their lifetimes, which would smooth peaks and dips, are left out.", "A reflectance is a flat surface's at normal incidence, and the colour is that of its mirror reflection in daylight. They and ε are means over polarisations. The film is free-standing and has that mean ε, and the sunlight is AM1.5G. The sphere is far smaller than the wavelength, and a value for a range is a mean over photon energy. The dip is the lowest clear local minimum from 390 to 750 nm, and its place is only rough.", "r²SCAN puts the filled d bands of Cu too high, so any transitions from them begin too low, in a true metal by some tenths of an eV. r²SCAN misplaces the f levels of La, so the transitions from or to them are unreliable.", "The lowest plasmon is taken as the first energy at which ε₁ rises through zero with an ε₂ under 2, or under 5 if that zero is sharp. The strongest peak of energy loss can lie far higher. Over 8 eV ε₁ often grazes zero, so the plasmon can be many eV wide, and another zero could have counted. Its energy hasn't been tested against measurement."], "structure": {"cell": {"a": 7.638, "b": 4.62, "c": 7.093}, "sites": [["La", "4c", 0.0239, 0.25, 0.1928], ["Cu", "4c", 0.3288, 0.25, 0.9198], ["Ga", "4c", 0.1826, 0.25, 0.5989]], "relaxed_in": "r²SCAN", "starting_structure": "a calculated one from the Alexandria database"}, "values": {"unscreened_plasma_energy_of_free_electrons_eV": 3.22, "least_unscreened_plasma_energy_over_polarisations_eV": 2.83, "polarisation_of_plasmon_and_onset": "along b", "lowest_plasmon_eV": 12.77, "interband_onset_eV": null, "reflectance_percent": {"450 nm": 60, "550 nm": 56, "633 nm": 55, "650 nm": 56}, "permittivity_at_633_nm": {"ε1": -0.05, "ε2": 21}, "dip_in_reflectance": {"wavelength_nm": 600, "reflectance_percent": 54}, "interband_ε2": {"0.5 eV": 78, "0.75 eV": 37, "1 eV": 29, "1.25 eV": 23, "1.5 eV": 23, "2 eV": 21, "3 eV": 10, "5 eV": 7.5}, "plasmonic_quality_−ε1/ε2_at_633_nm": 0.0, "colour_CIELAB": {"L*": 79, "a*": 0, "b*": -3, "C*": 3}, "sunlight_absorbed_by_an_opaque_piece_percent": 42, "daylight_through_a_10_nm_film_percent": 21, "width_of_hyperbolic_range_eV": 0.0, "absorption_of_a_small_sphere_in_water_um2_per_um3": {"400 to 700 nm": 16, "700 to 1350 nm": 5.4}, "mean_interband_ε2_from_800_to_2500_nm": 33}, "ground_state": {"method": "r²SCAN", "program": "dft", "energy_above_hull_meV_per_atom": 9, "magnetic_order": "none"}, "notes_on_the_results": {"notes": ["The free electrons' plasma energy is 3.22 eV (3.4 along a, 3.4 along b and 2.8 along c). The plasmon is given for light polarised along b, where the crystal conducts best. That polarisation's ε₁ first rises through zero at 1.05 eV, but with an ε₂ of 24 that is too damped to count as a plasmon. The lowest zero that is sharp, or has little loss, is the plasmon at 12.77 eV.", "For light polarised along b, the ε₂ of the transitions between bands is already over 1 at 0.3 eV, the lowest energy that is looked at, so no onset is given. A clear window, in which it stays under 1 just above the plasmon, is looked for only where the plasmon lies under 5 eV.", "At 633 nm, by axis, ε is −2.6 + 16i along a, 2.2 + 22i along b and 0.32 + 26i along c. Depending on the polarisation, it reflects 54% along a, 53% along b and 58% along c, a contrast of 4 points by the unrounded values.", "The absorption of a small sphere of it in water has no strong, clear peak between 0.5 and 5 eV, but rises to 68 μm² per μm³ by 5 eV. The sphere's plasmon needs ε₁ near −3.5 and a small ε₂.", "From 1.06 eV to 2.25 eV, ε₁ is negative for one polarisation and positive for another, and that is the widest of several such stretches. But to count as hyperbolic it has to be larger in size than ε₂ in both, and no such range is 0.05 eV wide. Within that stretch it comes nearest at 1.30 eV, where ε is −6.5 + 26i along a, 5.3 + 22i along b and 2.2 + 22i along c."]}, "run_times": {"this_property": ["r²SCAN single point with independent-particle optics (12 atoms, 240 k-points, 120-point k-mesh for the optics, 208 bands, k·p interpolation between the k-points): 2.7 min on 4 vCPUs (AMD EPYC)."]}}